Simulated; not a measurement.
{"formula": "Cs2Se2S", "space_group": "Cmc2_1", "property": "relaxed structure and formation energy", "method": {"name": "r²SCAN+rVV10", "program": "dft"}, "notes": ["A learned potential took the relaxation's first steps, and DFT finished it. No distortion of lower symmetry was looked for, except any that an order of spins or orbitals brings, so the crystal may be unstable against one.", "The hull is built from a list of measured and predicted phases of these elements, in the same method. Most of those were relaxed by a learned potential and then loosely by DFT, which in a few left the potential's cell as it was.", "A label such as Cs1 counts that element's sites, in the structure's order.", "The formation energy is relative to bcc Cs, trigonal Se and orthorhombic S₈.", "Our list of phases has no other structure of this formula, so none was compared.", "The gap in r²SCAN+rVV10 is typically 20 to 30% too narrow, by our tests."], "structure": {"cell": {"a": 7.807, "b": 11.715, "c": 8.003}, "sites": [["Cs", "4a", 0, 0.0878, 0], ["Cs", "4a", 0, 0.3993, 0.2548], ["Se", "8b", 0.233, 0.3419, 0.8638], ["S", "4a", 0, 0.3055, 0.7079]], "relaxed_in": "r²SCAN+rVV10", "before_relaxation": {"source": "a calculated one, made by putting other elements into a structure from the Materials Project or the Crystallography Open Database and relaxing it with the learned potential PET-OMat", "space_group": "Cmc2_1", "cell": {"a": 8.109, "b": 11.71, "c": 8.455}, "sites": [["Cs", "4a", 0, 0.088, 0], ["Cs", "4a", 0, 0.3985, 0.2431], ["Se", "8b", 0.2275, 0.3425, 0.8533], ["S", "4a", 0, 0.3049, 0.7079]]}}, "values": {"formation_energy_eV_per_atom": -0.984, "energy_above_hull_meV_per_atom": 32, "cohesive_energy_eV_per_atom": 2.99, "band_gap_eV": 1.21, "gap_is_direct": false, "least_direct_gap_eV": 1.37, "density_g_per_cm3": 4.14, "volume_Å3_per_atom": 36.6, "magnetic_order": "none", "dimensions_of_bonding": 3, "is_polar": true, "nearest_neighbours_Å": {"Se–S": 2.25, "Cs–S": 3.46}, "neighbours": {"Cs1": "1 S at 3.46 Å and 6 Se (2 at 3.66, 2 at 3.67 and 2 at 3.72 Å)", "Cs2": "2 S at 3.48 and 3.79 Å and 6 Se (2 at 3.62, 2 at 3.64 and 2 at 3.68 Å) [3 more S at 4.51 to 4.60 Å]", "Se": "1 S at 2.25 Å and 6 Cs at 3.62 to 3.72 Å", "S": "2 Se at 2.25 Å (108° apart) and 3 Cs (1 at 3.46, 1 at 3.48 and 1 at 3.79 Å)"}, "lowest_mixture_of_other_formulas": [{"formula": "Cs2Se3", "space_group": "Cmc2_1", "share_of_atoms": 0.667, "formation_energy_eV_per_atom": -1.013, "structure_is_from": "the Materials Project"}, {"formula": "Cs2S3", "space_group": "Cmc2_1", "share_of_atoms": 0.333, "formation_energy_eV_per_atom": -1.021, "structure_is_from": "the Materials Project"}], "energy_above_that_mixture_meV_per_atom": 32}, "notes_on_the_results": {"notes": ["No moments survive from a start with parallel spins.", "The band gap is indirect, from a point near k = (0.47, 0.01, 0) to the zone-boundary point k = (0, 1, 0). The least direct gap lies at the zone-boundary point k = (0, 1, 0). Here k is in the reciprocal axes of the conventional cell."], "on_the_method": {"known_error": "On compounds with a large volume per atom in our tests, it missed measured formation enthalpies by 0.06 eV per atom and volumes by 1.7% on average. Its competing phases and elements may have used any of our builds. Put on one zero, their energies agreed within 0.13 meV per atom in nine of ten, but about one magnetic run in fifty ended in another state."}}, "run_times": {"relaxation_and_ground_state": ["The learned potential PET-MAD, first guess at the structure, which DFT may not use (10 atoms): 10 s on 4 vCPUs (Intel Xeon).", "r²SCAN+rVV10 single point (10 atoms, 36 k-points, spin-polarised): 21 s on 4 vCPUs (Intel Xeon).", "r²SCAN+rVV10 relaxation, 2 runs (10 atoms): 10 s (128 k-points, 2 steps) and 13 s (36 k-points, 7 steps) on 16 vCPUs (Intel Xeon).", "r²SCAN+rVV10 single point with band energies (10 atoms, 36 k-points, bands at 53 k-points): 11 s on 16 vCPUs (Intel Xeon).", "r²SCAN+rVV10 single point with band energies, 2 runs (10 atoms, 36 k-points): 13 s (bands at 10 k-points) and 18 s (bands at 32 k-points) on 4 vCPUs (Intel Xeon).", "Together these used 13 vCPU-minutes."]}}